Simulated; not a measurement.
{"subject": "Diffusion of one Pd adatom on Co(0001)", "series": ["Adatoms on Co(0001), in which the adatom changes", "Pd adatoms on metals' close-packed faces, in which the substrate's metal changes"], "substrate": "The cell has Co₆₄ and one adatom, in 10.06 × 10.06 Å at 60°, and is 22.0 Å high. It was cut from the hcp crystal (a = 2.516 Å in RPBE, and r²SCAN+rVV10's c/a of 1.626), with close-packed rows along x, and its lowest 32 atoms are held. In RPBE the slab's moments of over 0.3 μB are all parallel. The clean slab was relaxed in each semilocal method, also from one random shake, which found nothing lower by over 0.02 eV. No other reconstruction was tried, whatever the real face does.", "method": {"RPBE": "Plane-wave PAW in the DFT code, with a cutoff of 420 eV (the middle of a smooth one), 3 × 3 k-points centred on Γ, Gaussian smearing of 0.15 eV extrapolated to zero, and a dipole correction. Spin is collinear, with a free moment. Each site and saddle is converged to 0.03 eV/Å on DFT's own forces, and each saddle's DFT curvature along its path is negative or nearly zero, unless a doubt says otherwise. Forces had an SCF tolerance of 1e-6 eV an atom, which is looser than the default. Each energy had the default, and the program's search for lower electronic states. In a magnetic slab that search keeps the order of the slab's moments.", "r²SCAN+rVV10": "Converged in the same way at its own lattice constant (-2.1%), with a cutoff of 510 eV. Its points began at RPBE's, and it had no search of its own for other sites or paths.", "search": "The learned potential PET-OMat-S v1.0.0 and then PET-MAD-S v1.6.0, corrected to this case's 11 RPBE points, proposed the structures. From 6 unlike places it found 2 sites and traced 2 paths between sites, and 4 exchanges with one surface atom, of which DFT followed the lowest if it came within about 0.6 eV of the hops. Every energy here is DFT's, but which sites a saddle joins, and the stability of each point in other directions, rest on that corrected potential. An exchange that DFT didn't follow can still end far below the adatom's lowest site.", "left_out": "The energies have no zero-point or thermal part, and no spin–orbit coupling. The cell is neutral, and the surface has no defects but those named."}, "known_errors": ["Against 87 measured barriers on flat faces, mostly of metals, r²SCAN+rVV10's median error is 26% (0.08 eV), more often too high than too low, which misses our mark of 20%. Between cases that share an adatom or a substrate and differ by over 0.1 eV, it has the right order in 169 of 186 pairs, with a mean error of 47% of the mean difference. The measurements have errors too, and those of different laboratories sometimes differ severalfold. On the 67 that all three have, the median errors are 25% in r²SCAN+rVV10, 26% in PBEsol and 19% in RPBE.", "Against 26 measured adsorption energies of metal atoms, nearly all on metals, r²SCAN+rVV10's median error is 26% (0.53 eV; always guessing the measured median gives 15%), and it binds too strongly in 21. That misses our mark of 10%.", "A harder search from other starts, begun on another potential, was made for 24 random cases of this sort. It changed none of 31 barriers by over 0.03 eV, and 2 more had a value in only one of the searches. Rearranged structures are only met by chance, and it met one over 0.1 eV below the usual search's lowest in 1 of those cases. In one its lowest site was 1.6 eV (20%) higher.", "In 15 random cases on flat metals, two more layers with a finer k-mesh and more vacuum changed barriers by a mean of 0.01 eV (2% of their mean size) and at most 0.03 eV, and adsorption energies by a mean of 0.04 eV (1% or less of their mean size) and at most 0.14 eV. In 1 case the larger cell gave no barrier. In one more the two cells' lowest sites were unlike structures, 2.8 eV apart.", "In 11 random cases on flat metals, a wider cell changed barriers by a mean of 0.01 eV (3% of their mean size) and at most 0.07 eV, and adsorption energies by a mean of 0.04 eV (1% of their mean size) and at most 0.11 eV. In one more the two cells' lowest sites were unlike structures, 1.1 eV apart."], "meanings": "An adsorption energy is from the clean slab and the free atom, and is negative where the atom binds. A barrier for hopping is the highest saddle on the lowest route that was found from the adatom's lowest site to a copy of it, less that site's energy. A structure counts as rearranged, and not as a site, if an atom of the slab has left its place, or if the adatom lies over 2 Å below where it would touch the slab from above (by covalent radii).", "energies_eV": {"barrier for hopping, in the easiest direction": {"RPBE": 0.101, "r²SCAN+rVV10": 0.109}, "adsorption energy": {"RPBE": -2.838, "r²SCAN+rVV10": -3.89}}, "rates_per_second": {"about": "At 25, 100, 250 and 400 °C, for crossing one copy of that saddle from the site that its barrier counts from, by transition-state theory with no tunnelling or recrossing. Every method takes RPBE's prefactors, which treat the adatom alone, on a held slab, as a quantum harmonic oscillator. The prefactors haven't been checked against measurements, and an error of 0.1 eV in a barrier changes a rate 49-fold at 25 °C and 5.6-fold at 400 °C.", "hopping, in the easiest direction": {"prefactor": "1.6e12, 1.6e12, 1.6e12, 1.6e12 (from vibrations of 2.0, 2.0 and 4.7 THz at the site, and 2.3 and 4.7 THz across the saddle)", "RPBE": "3.2e10, 7.1e10, 1.7e11, 2.9e11", "r²SCAN+rVV10": "2.4e10, 5.5e10, 1.5e11, 2.5e11"}}, "routes_in_RPBE": {"barrier for hopping, in the easiest direction": "Routes of this height span the whole plane. On the corrected potential one of them has 2 moves, of 1.5 and 1.5 Å, and advances by (2.5, 0.0) Å."}, "sites_and_saddles_in_RPBE": {"lowest site": {"place": "an hcp hollow (above an atom of the second layer)", "nearest_neighbours_A": "3 Co at 2.49", "height_over_the_clean_slab's_outermost_atom_A": 2.0, "most_displaced_atom_of_the_slab": "Co, by 0.05 Å", "adatom's_Bader_charge_e": -0.24, "adatom's_Hirshfeld_moment_muB_along_the_top_layer's": 0.32, "change_in_the_work_function_eV": -0.33, "atoms_around_the_adatom_A": "Pd 0.00 0.00 0.00; Co 0.00 1.50 -1.99; Co -1.30 -0.75 -1.99; Co 1.30 -0.75 -1.99; Co -2.51 1.45 -1.98; Co 2.51 1.45 -1.98; Co 0.00 -2.90 -1.98; Co 0.00 0.00 -3.95"}, "saddle of the hop": {"energy_over_the_lowest_site_eV": 0.101, "place": "0.2 Å from a bridge", "nearest_neighbours_A": "2 Co at 2.45, 1 Co at 2.74", "height_over_the_clean_slab's_outermost_atom_A": 2.02, "most_displaced_atom_of_the_slab": "Co, by 0.08 Å", "adatom's_Bader_charge_e": -0.23, "adatom's_Hirshfeld_moment_muB_along_the_top_layer's": 0.28, "change_in_the_work_function_eV": -0.32, "adatom's_rough_share_of_the_motion_along_the_path": 0.95, "atoms_around_the_adatom_A": "Pd 0.00 0.00 0.00; Co 0.49 -1.25 -2.05; Co -0.84 1.05 -2.04; Co 1.67 0.97 -1.94; Co -2.03 -1.17 -1.96; Co 2.98 -1.19 -2.02; Co 0.45 3.18 -2.02; Co -0.81 -3.38 -2.02; Co -3.33 0.99 -2.02; Co -0.81 -0.46 -3.98"}, "other site 1": {"energy_over_the_lowest_site_eV": 0.085, "place": "an fcc hollow (above no atom of the second layer)", "nearest_neighbours_A": "1 Co at 2.50, 2 Co at 2.51", "height_over_the_clean_slab's_outermost_atom_A": 2.04, "most_displaced_atom_of_the_slab": "Co, by 0.03 Å", "adatom's_Bader_charge_e": -0.23, "adatom's_Hirshfeld_moment_muB_along_the_top_layer's": 0.27, "change_in_the_work_function_eV": -0.32, "atoms_around_the_adatom_A": "Pd 0.00 0.00 0.00; Co -1.28 0.74 -2.02; Co 0.00 -1.48 -2.02; Co 1.28 0.74 -2.02; Co -2.51 -1.45 -2.02; Co 0.00 2.90 -2.02; Co 2.51 -1.45 -2.02"}}, "clean_surface": {"work_function_eV": {"RPBE": 4.75, "r²SCAN+rVV10": 5.11}, "top_layer's_d_band_centre_from_the_Fermi_level_eV": {"RPBE": {"Co": -1.36}}, "largest_Hirshfeld_moment_of_an_atom_muB": {"RPBE": 1.77, "r²SCAN+rVV10": 1.87}}, "free_atom": {"moment_muB": {"RPBE": 0.0, "r²SCAN+rVV10": 0.0}}, "run_times": ["r²SCAN+rVV10 relaxation of a bulk metal in the DFT code (2 atoms): 14 s on 8 vCPUs (AMD EPYC).", "r²SCAN+rVV10 relaxation of a clean slab (64 atoms): 1,000 s on 16 vCPUs (AMD EPYC).", "RPBE relaxation of a bulk metal in the DFT code (2 atoms): 13 s on 8 vCPUs (AMD EPYC).", "RPBE relaxation of a clean slab, 2 runs (64 atoms): 28 to 134 s each on 16 vCPUs (AMD EPYC).", "search for sites and paths on the learned potential PET-OMat-S v1.0.0 (65 atoms): 239 s on 8 vCPUs (AMD EPYC).", "RPBE single points that steer the search in the DFT code, 3 runs (65 atoms): 45 to 180 s each on 16 vCPUs (AMD EPYC).", "search for sites and paths on the learned potential PET-MAD-S v1.6.0, corrected to the DFT points so far, 3 runs (65 atoms): 93 to 220 s each on 8 vCPUs (AMD EPYC, Intel Xeon).", "RPBE points that settle a minimum, and its search for lower states, in the DFT code, 2 runs (65 atoms): 310 to 365 s each on 16 vCPUs (AMD EPYC 9755, Intel Xeon).", "RPBE points that settle a saddle, and its search for lower states, in the DFT code (65 atoms): 245 s on 16 vCPUs (AMD EPYC).", "RPBE single point of a clean slab, with the search for lower states, in the DFT code (64 atoms): 142 s on 16 vCPUs (AMD EPYC).", "RPBE states of a free atom in the DFT code (1 atoms): 18 s on 8 vCPUs (AMD EPYC).", "RPBE single points for the adatom's vibrations in the DFT code, 2 runs (65 atoms): 483 to 585 s each on 16 vCPUs (AMD EPYC 9755, Intel Xeon).", "r²SCAN+rVV10 single point of a clean slab, with the search for lower states, in the DFT code (64 atoms): 250 s on 16 vCPUs (AMD EPYC).", "r²SCAN+rVV10 states of a free atom in the DFT code (1 atoms): 108 s on 8 vCPUs (AMD EPYC).", "r²SCAN+rVV10 points that settle a minimum, and its search for lower states, in the DFT code, 2 runs (65 atoms): 490 to 505 s each on 16 vCPUs (AMD EPYC, Intel Xeon).", "r²SCAN+rVV10 points that settle a saddle, and its search for lower states, in the DFT code (65 atoms): 967 s on 16 vCPUs (AMD EPYC)."]}